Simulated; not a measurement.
{"formula": "Sr4HfTi3O12", "space_group": "Cmmm", "property": "band gap under pressure", "method": {"name": "r²SCAN, from cells of slightly less and more volume with the shape and atoms relaxed, at 0 K", "program": "dft", "known_error": "In our tests of r²SCAN on nine mostly stiff crystals without moments, the gap's dE/d ln V was on average 1.0 eV from the measured one and its dE/dP 7 meV per GPa, though a soft crystal's error per GPa can be many times that."}, "notes": ["The slopes leave out spin–orbit coupling, which can change them.", "The remaining notes are on the crystal's structure and ground state.", "The gap in r²SCAN is typically 20 to 30% too narrow, by our tests."], "caution": "Some of these results are doubtful; see the notes after them.", "values": {"gap_slope_with_pressure_meV_per_GPa": 13.3, "gap_slope_with_log_volume_eV": -2.43, "least_direct_gap_slope_with_log_volume_eV": null, "hydrostatic_bulk_modulus_GPa": 183}, "structure": {"cell": {"a": 7.921, "b": 15.817, "c": 3.978}, "sites": [["Sr", "8p", 0.2419, 0.1278, 0], ["Hf", "2c", 0.5, 0, 0.5], ["Ti", "2d", 0, 0, 0.5], ["Ti", "4j", 0, 0.2493, 0.5], ["O", "2a", 0, 0, 0], ["O", "2b", 0.5, 0, 0], ["O", "4f", 0.25, 0.25, 0.5], ["O", "4h", 0.2417, 0, 0.5], ["O", "4i", 0, 0.2466, 0], ["O", "4j", 0, 0.1249, 0.5], ["O", "4j", 0, 0.3696, 0.5]], "relaxed_in": "r²SCAN", "starting_structure": "a calculated one from the Materials Project"}, "ground_state": {"method": "r²SCAN", "program": "dft", "energy_above_hull_meV_per_atom": 22, "band_gap_eV": 2.3, "band_gap_with_spin_orbit_eV": 2.29, "magnetic_order": "none"}, "notes_on_the_results": {"notes": ["With 2% less and more volume (steps of 0.02 in ln V), and the shape and atoms relaxed, the pressure changes by +3.81 and −3.49 GPa, which is a bulk modulus of 183 GPa. Each 1% of volume changes a by 0.33%, b by 0.33% and c by 0.33%.", "The r²SCAN gap changes by +48 meV when squeezed and by −49 meV when stretched, so dE/d ln V is −2.43 eV and dE/dP is 13.3 meV per GPa.", "The least direct gap is given no slope, since the cell folds the bands of a smaller one.", "Its elastic constants didn't settle whether the structure is mechanically stable, and these results are for it with its symmetry kept."]}, "run_times": {"this_property": ["r²SCAN relaxation in a fixed cell, 6 runs (20 atoms, 168 k-points): from 10 s (1 step) to 25 s (5 steps) on 16 vCPUs (AMD EPYC), summing to 2.0 min.", "r²SCAN single point with band energies, 3 runs (20 atoms, 32 k-points, bands at 35 k-points): 21 to 22 s each on 4 vCPUs (AMD EPYC), summing to 65 s.", "Together these used 36 vCPU-minutes."]}}